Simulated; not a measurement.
{"formula": "ScGa2AlO6", "space_group": "C2/c", "property": "lattice thermal conductivity", "of": {"temperature_K": 600}, "method": {"name": "the phonons' Boltzmann equation with three-phonon, four-phonon and isotope scattering, and wave-like tunnelling between branches, on forces from r²SCAN", "program": "The DFT code, phono3py 4.13 and FourPhonon 1.3, with our own scripts for the force constants", "known_error": "In our test of r²SCAN near 300 K on 44 crystals that are bonded in three dimensions, it lay typically 13% above single crystals' measured values and 50% above polycrystals', and one in ten was off by a factor of 2."}, "notes": ["The crystal is taken as perfectly ordered, and any mixing of its elements on one kind of site, as in a solid solution, would usually lower the conductivity, and greatly if their masses differ widely.", "The conductivity is a mean over directions, for the perfect lattice as it is at 0 K, whether or not that survives to this temperature.", "The force constants were fitted to the forces in 70 randomly displaced supercells, with Born charges found by perturbation theory with r²SCAN.", "The strongest bonds set the cubic forces' share, which says little of a loosely held atom.", "The carriers' medians are weighted by the heat that each mode carries, and that of the free path needn't be the product of the other two. These medians follow whichever modes still carry the heat, so more scattering can raise them.", "Branches are counted from the lowest at each wavevector.", "The phonons' mesh has 350 wavevectors, and a listed mode's share of the heat is that of all its equivalent wavevectors together. The modes nearest Γ also stand for the longer waves that the mesh misses, so their shares, and those of the lowest frequencies, depend on the mesh.", "Tunnelling between branches is in the conductivity, and is left out of the shares of the heat and of the medians.", "An element's sites are numbered in the order in which the structure lists them.", "Wavevectors q are in the reciprocal axes of the conventional cell.", "The remaining notes are on the crystal's structure and ground state.", "The gap in r²SCAN is typically 20 to 30% too narrow, by our tests."], "values": {"conductivity_W_per_m_K": 6.0, "conductivity_by_axis_W_per_m_K": {"a": 5.0, "b": 5.4, "c": 7.5}, "isotopically_pure_conductivity_W_per_m_K": 6.0, "conductivity_in_100_nm_grains_W_per_m_K": 4.2, "conductivity_by_axis_within_one_100_nm_grain_W_per_m_K": {"a": 3.4, "b": 3.8, "c": 5.3}, "frequency_below_which_heat_is_carried_in_100_nm_grains_cm-1": {"50%": 91, "90%": 283}, "percent_of_heat_by_the_lowest_three_branches_in_100_nm_grains": 67, "lattice_thermal_diffusivity_mm2_per_s": 1.7, "isochoric_heat_capacity_MJ_per_m3_K": 3.51, "heat_carriers": {"median_free_path_nm": 38, "median_speed_km_per_s": 4.0, "median_lifetime_ps": 8.5, "percent_of_heat_capacity_that_carries_half_the_heat": 0.4}, "frequency_below_which_heat_is_carried_cm-1": {"50%": 77, "90%": 238}, "percent_of_heat_by_frequency_cm-1": {"0 to 50": 23, "50 to 100": 48, "100 to 150": 12, "150 to 200": 5, "200 to 250": 4, "250 to 300": 3, "300 to 350": 1, "over 350": 4}, "percent_of_heat_by_branch": {"1": 23, "2": 35, "3": 20, "4": 3, "5": 2, "6": 1, "7 to 60": 17}, "modes_that_carry_the_most_heat": [{"branch": 3, "at": "q = (0, 0, 1/7)", "equivalent_wavevectors": 2, "frequency_cm-1": 79, "speed_km_per_s": 8.1, "lifetime_ps": 13, "percent_of_heat": 3.9}, {"branch": 2, "at": "q = (0, 1/5, 0)", "equivalent_wavevectors": 2, "frequency_cm-1": 38, "speed_km_per_s": 5.0, "lifetime_ps": 44, "percent_of_heat": 3.9}, {"branch": 2, "at": "q = (1/5, 0, 0)", "equivalent_wavevectors": 2, "frequency_cm-1": 29, "speed_km_per_s": 4.0, "lifetime_ps": 60, "percent_of_heat": 3.1}, {"branch": 1, "at": "q = (0, 0, 1/7)", "equivalent_wavevectors": 2, "frequency_cm-1": 39, "speed_km_per_s": 4.2, "lifetime_ps": 36, "percent_of_heat": 2.9}, {"branch": 2, "at": "q = (1/5, 1/5, 0)", "equivalent_wavevectors": 4, "frequency_cm-1": 45, "speed_km_per_s": 4.5, "lifetime_ps": 22, "percent_of_heat": 2.7}, {"branch": 2, "at": "q = (0, 0, 1/7)", "equivalent_wavevectors": 2, "frequency_cm-1": 45, "speed_km_per_s": 4.8, "lifetime_ps": 25, "percent_of_heat": 2.6}, {"branch": 3, "at": "q = (0, 1/5, 0)", "equivalent_wavevectors": 2, "frequency_cm-1": 58, "speed_km_per_s": 7.5, "lifetime_ps": 13, "percent_of_heat": 2.6}, {"branch": 2, "at": "q = (0, 1/5, 1/7)", "equivalent_wavevectors": 4, "frequency_cm-1": 55, "speed_km_per_s": 4.5, "lifetime_ps": 18, "percent_of_heat": 2.6}], "heat_capacity_weighted_anharmonic_linewidth_percent_of_frequency": 2.8, "cubic_forces_at_classical_thermal_displacements_percent_of_harmonic": 20, "four_phonon_percent_of_heat_carrying_phonons_scattering": 7, "tunnelling_percent_of_conductivity": 12}, "structure": {"cell": {"a": 9.391, "b": 8.886, "c": 5.202, "beta": 98.39}, "sites": [["Sc", "4e", 0, 0.097, 0.25], ["Ga", "8f", 0.1859, 0.4072, 0.2965], ["Al", "4e", 0, 0.7262, 0.25], ["O", "8f", 0.1057, 0.2587, 0.0819], ["O", "8f", 0.1139, 0.0988, 0.6319], ["O", "8f", 0.1305, 0.4127, 0.6276]], "relaxed_in": "r²SCAN", "starting_structure": "a calculated one from the Alexandria database"}, "ground_state": {"method": "r²SCAN", "program": "dft", "energy_above_hull_meV_per_atom": 36, "magnetic_order": "none"}, "notes_on_the_results": {"notes": ["The conductivity would be 7% higher without four-phonon scattering, and unchanged in the relaxation-time approximation.", "Our own correction for the longest sound waves, which phono3py's mesh samples poorly, gives 17% of the conductivity.", "The grains' walls are taken to scatter every phonon. The conductivity in grains includes 0.72 W/(m K) of tunnelling, which was calculated again with the walls' scattering added to the modes' widths. The values by axis within one grain include tunnelling.", "Tunnelling isn't calculated again for the mean values without four-phonon scattering and with one isotope of each element, but is held at 0.72 W/(m K).", "By the fitted force constants, the lowest optical mode at Γ is 103 cm⁻¹, with 48% of its kinetic energy on Ga, 34% on Sc and 14% on O; and the lowest mode of the waves that double the cell, at the zone-boundary point q = (1, 0, 0), is 89 cm⁻¹, moving the atoms mostly along b, with 46% of its kinetic energy on Ga, 28% on O (12% on O3 and 11% on O1), 16% on Sc and 11% on Al. A mode can be low because its atoms are heavy, so these shares needn't show which atom is held most loosely.", "A separate calculation of its harmonic spectrum, by frozen waves, found no imaginary mode at its own wavevectors."]}, "run_times": {"this_property": ["Drawing of randomly displaced supercells: 3 s on 4 vCPUs (AMD EPYC).", "r²SCAN single point, 66 runs: from 8 s (80 atoms, 6 k-points) to 23 s (100 atoms, 2×2×2 k-mesh) on 16 vCPUs (AMD EPYC), summing to 14 min.", "r²SCAN single point, 8 runs (60 atoms): from 12 s (4 k-points) to 19 s (6 k-points) on 4 vCPUs (AMD EPYC), summing to 2.0 min.", "r²SCAN DFPT permittivity and Born charges with their ground state (20 atoms, 48 k-points, further k-points of its own for the field's response): 18 s on 16 vCPUs (AMD EPYC).", "phono3py and FourPhonon, phonon Boltzmann transport with three-phonon scattering and randomly sampled four-phonon processes, after a fit of force constants to given forces (20 atoms, 350 three-phonon q-points): 13 min on 16 vCPUs (AMD EPYC).", "Together these used 7.3 vCPU-hours."]}}